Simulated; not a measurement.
{"formula": "YMoN3", "space_group": "Ama2", "property": "Seebeck coefficient against doping and temperature", "of": {"carriers": "holes"}, "method": {"name": "Boltzmann equation at a constant relaxation time, on HSE06's bands with spin–orbit coupling, as our own script fitted them to its levels and r²SCAN's", "program": "The DFT code and BoltzTraP2 26.3.1", "known_error": "In our only tests with gaps over 1 eV in r²SCAN, on three oxides and TiCoSb, whose gaps reach 2.2 eV, it fell short of all 14 measured coefficients, typically by a third."}, "notes": ["BoltzTraP2 interpolated the bands from 472 k-points that symmetry leaves distinct, and misses further points near the edges by about 1 meV.", "Each mass is that of one parabolic band with as many holes and the same conductivity or Seebeck coefficient.", "While one sign of carrier conducts, the coefficient depends on how the relaxation time changes with energy, and not on its length. The second set of values has scattering in proportion to the density of states, which in doped crystals missed measurements by more, nearly always falling short, and sometimes had the wrong sign.", "Doping only moves the Fermi level in the static crystal's bands, which is crude at 10²¹ per cm³. Phonon drag and polarons are left out, and whether the crystal can be so doped or so heated isn't calculated.", "The remaining notes are on the crystal's structure and ground state.", "The gap in r²SCAN is typically 20 to 30% too narrow, by our tests."], "caution": "Some of these results are doubtful; see the notes after them.", "structure": {"cell": {"a": 3.741, "b": 14.45, "c": 5.405}, "sites": [["Y", "4b", 0.25, 0.1676, 0], ["Mo", "4b", 0.25, 0.4114, 0.0508], ["N", "4b", 0.25, 0.0551, 0.6482], ["N", "4b", 0.25, 0.3028, 0.2301], ["N", "4b", 0.25, 0.3852, 0.7298]], "relaxed_in": "r²SCAN", "starting_structure": "a calculated one from the Alexandria database"}, "values": {"net_doping_per_cm3": [1e+18, 1e+19, 1e+20, 1e+21], "seebeck_coefficient_microvolt_per_K": {"300 K": [656, 458, 270, 116], "600 K": [749, 551, 354, 163], "900 K": [782, 584, 386, 188]}, "seebeck_coefficient_with_scattering_by_density_of_states_microvolt_per_K": {"300 K": [552, 356, 173, 67], "600 K": [686, 488, 294, 134], "900 K": [747, 549, 353, 169]}, "seebeck_coefficient_by_axis_microvolt_per_K": {"a": {"300 K": [662, 465, 276, 121], "600 K": [754, 556, 358, 166], "900 K": [783, 585, 387, 188]}, "b": {"300 K": [620, 423, 231, 62], "600 K": [704, 506, 309, 122], "900 K": [763, 565, 368, 183]}, "c": {"300 K": [583, 385, 192, 25], "600 K": [680, 482, 286, 116], "900 K": [769, 572, 376, 209]}}, "conductivity_over_relaxation_time_1e18_per_ohm_m_s": {"300 K": [0.027, 0.27, 2.6, 22], "600 K": [0.021, 0.21, 2.1, 18], "900 K": [0.017, 0.17, 1.7, 16]}, "conductivity_over_relaxation_time_by_axis_1e18_per_ohm_m_s": {"a": {"300 K": [0.072, 0.72, 7.1, 61], "600 K": [0.058, 0.58, 5.7, 52], "900 K": [0.049, 0.48, 4.8, 45]}, "b": {"300 K": [0.0066, 0.066, 0.61, 3.6], "600 K": [0.0035, 0.035, 0.34, 2.4], "900 K": [0.0025, 0.025, 0.24, 2.0]}, "c": {"300 K": [0.0032, 0.032, 0.28, 1.0], "600 K": [0.0013, 0.013, 0.12, 0.76], "900 K": [0.00088, 0.0088, 0.085, 0.69]}}, "fermi_level_below_the_valence_band_top_eV": {"300 K": [-0.12, -0.06, 0.0, 0.09], "600 K": [-0.32, -0.2, -0.08, 0.06], "900 K": [-0.54, -0.36, -0.18, 0.02]}, "conductivity_mass_in_electron_masses": {"300 K": [1.0, 1.0, 1.1, 1.3], "600 K": [1.4, 1.4, 1.4, 1.5], "900 K": [1.6, 1.6, 1.6, 1.8]}, "seebeck_mass_in_electron_masses": {"300 K": [3.5, 3.5, 3.7, 4.3], "600 K": [3.6, 3.6, 3.6, 3.5], "900 K": [3.1, 3.1, 3.1, 2.9]}, "highest_power_factor_over_relaxation_time_1e10_W_per_m_K2_s": {"300 K": 31, "600 K": 50, "900 K": 56}, "doping_at_that_power_factor_per_cm3": {"300 K": 7e+20, "600 K": 8e+20, "900 K": 1e+21}, "seebeck_coefficient_at_that_power_factor_microvolt_per_K": {"300 K": 140, "600 K": 179, "900 K": 188}, "gap_of_these_bands_eV": 1.98}, "ground_state": {"method": "r²SCAN", "program": "dft", "energy_above_hull_meV_per_atom": 34, "magnetic_order": "none"}, "notes_on_the_results": {"notes": ["The bands are r²SCAN's, corrected by a fit to HSE06's own levels at 54 k-points. Near the edges the fit misses a point that is left out of it by about 2 meV, on average.", "The bands have a gap of 1.98 eV, against a gap of 1.26 eV in r²SCAN with spin–orbit coupling.", "Within 0.3 eV of their top, the valence bands have maxima at a point near k = (0.3, 0, 0) (2 valleys). Here k is in the reciprocal axes of the conventional cell. Valleys with a barrier of under 15 meV between them count as one.", "The values without an axis are for grains of all orientations side by side. It can conduct under 5% as well along b and along c as it does at best, so the coefficient there is of little use.", "The highest power factor is sought among the dopings of 10¹⁷ to 10²¹ per cm³ that give the coefficient the carriers' own sign, and leave the Fermi level within 0.5 eV of the gap. At 900 K it is still rising at one of those limits.", "The remaining notes are on the crystal's structure and ground state.", "The crystal lies 34 meV per atom above another structure of this formula, one from the Materials Project in space group C2/c."]}, "run_times": {"this_property": ["r²SCAN+SOC single point with band energies, 6 runs (10 atoms, 80 k-points): from 8 s (bands at 11 k-points) to 42 s (bands at 135 k-points) on 16 vCPUs (Intel Xeon), summing to 2.2 min.", "r²SCAN+SOC single point with band energies, 2 runs (10 atoms, 80 k-points): 15 s (bands at 4 k-points) and 21 s (bands at 6 k-points) on 4 vCPUs (Intel Xeon).", "Gaussian-process model of a hybrid's correction to the bands, 3 runs: 3 to 6 s each on 4 vCPUs (AMD EPYC), summing to 14 s.", "HSE06+SOC single point with band energies, 2 runs (10 atoms, 32 k-points, light settings): 1.9 min (bands at 19 k-points) and 2.3 min (bands at 24 k-points) on 16 vCPUs (Intel Xeon).", "BoltzTraP2, band interpolation and Boltzmann transport (10 atoms, 12 bands, 472 irreducible k-points): 7 s on 4 vCPUs (AMD EPYC).", "BoltzTraP2, band interpolation and search for valleys (10 atoms, 12 bands, 472 irreducible k-points): 3 s on 4 vCPUs (AMD EPYC).", "Together these used 1.8 vCPU-hours."]}}